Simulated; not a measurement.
{"formula": "LiTaO3", "space_group": "R3m", "property": "lattice thermal conductivity", "of": {"temperature_K": 300}, "method": {"name": "harmonic phonons by finite displacements in r²SCAN", "program": "Our DFT code for the forces and phonopy 4.13 for the interpolation, with our own scripts for the force constants and sums", "known_error": "In our tests of r²SCAN, 11 of 136 crystals with a measured structure had an imaginary mode, and in 7 crystals whose lowest mode was at 20i to 73i cm⁻¹, VASP's lay within 9 cm⁻¹ of it."}, "notes": ["Wavevectors q are in the reciprocal axes of the conventional cell.", "The values leave out spin–orbit coupling.", "The remaining notes are on the crystal's structure and ground state.", "In a wide-gap oxide of Ti, V, Nb, Ta, Mo or W, the gap in r²SCAN is typically 0 to 15% below the measured edge of absorption, by our tests.", "With spin–orbit coupling a gap in r²SCAN is usually too narrow, so it needn't be nearer the real one than the gap without."], "caution": "Some of these results are doubtful; see the notes after them.", "structure": {"cell": {"a": 5.509, "c": 7.002}, "sites": [["Li", "3a", 0, 0, 0], ["Ta", "3a", 0, 0, 0.3948], ["O", "9b", 0.1602, 0.8398, 0.1917]], "relaxed_in": "r²SCAN", "starting_structure": "a calculated one from the Alexandria database"}, "values": {"conductivity_W_per_m_K": null}, "ground_state": {"method": "r²SCAN", "program": "our DFT code", "energy_above_hull_meV_per_atom": 105, "magnetic_order": "none"}, "notes_on_the_results": {"notes": ["No conductivity was calculated, since the Boltzmann equation needs every phonon to be real.", "There are imaginary modes at 2 of the 8 wavevectors that were calculated. The lowest calculated mode is 141i cm⁻¹ at q = (0, 0, 3/2). It has 100% of its kinetic energy on O, and moves the atoms mostly perpendicular to c. O moves furthest. So the crystal would distort at 0 K, unless zero-point motion prevents it. Heat can make such a structure stable, which harmonic phonons can't show.", "The remaining notes are on the crystal's structure and ground state.", "The crystal lies 105 meV per atom above another structure of this formula, a measured one (COD 2101846) in space group R3c."]}, "run_times": {"this_property": ["Our DFT code, r²SCAN single point, 65 runs: from 4 s (5 atoms, 128 k-points) to 21 s (20 atoms, 32 k-points) on 4 vCPUs (Intel Xeon), summing to 13 min.", "Our DFT code, r²SCAN DFPT permittivity and Born charges with their ground state (5 atoms, 128 k-points, further k-points of its own for the field's response): 13 s on 4 vCPUs (Intel Xeon).", "phonopy, phonon spectrum and thermal properties from given force constants (5 atoms): 3 s on 4 vCPUs (Intel Xeon).", "phonopy, phonon density of states from given force constants (5 atoms): 2 s on 4 vCPUs (Intel Xeon).", "Together these used 53 vCPU-minutes."]}}